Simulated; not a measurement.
{"material": "amorphous Ge₂₃Sb₁₈Te₄₈Se₁₁", "nominal_atomic_percent": {"Ge": 23.0, "Sb": 18.0, "Se": 11.0, "Te": 48.0}, "how_its_cells_were_made": "A learned potential (a NEP) cooled 6 melts of about 100 atoms (starting temperature 1200 K) at 0.7 to 2.1 K/ps, under 0.3 GPa, and another, PET-MAD, annealed them. VASP, in r²SCAN+rVV10 without spin, then relaxed each glass's atoms and volume at 0 K. The melts were cooled under a load, which was chosen to bring six trial glasses near their measured densities. So fast a quench leaves more disorder than a real glass has, and the composition may really crystallise or unmix.", "cell": "Number 4 of 6. One cell's values scatter about the glass's.", "atoms_in_the_cell": {"Ge": 23, "Sb": 18, "Se": 11, "Te": 48}, "structure": {"method": "A learned potential's quench, last relaxed in r²SCAN+rVV10 by our DFT code.", "cubic_cell_side_angstrom": 14.923, "positions_angstrom": {"Ge": [[13.01, 7.58, 3.95], [11.64, 7.57, 14.45], [12.83, 7.65, 9.66], [14.66, 4.45, 2.49], [3.39, 4.26, 3.7], [7.86, 0.13, 2.6], [13.67, 13.35, 12.44], [1.73, 1.14, 2.1], [11.33, 12.14, 6.85], [6.17, 1.86, 2.22], [5.88, 5.07, 6.96], [12.66, 9.91, 6.96], [1.49, 1.37, 13.14], [4.07, 3.11, 10.32], [10.49, 8.31, 12.44], [10.31, 11.77, 10.32], [5.02, 4.14, 14.19], [11.88, 4.11, 5.0], [7.47, 7.86, 0.46], [8.77, 12.68, 12.06], [10.51, 7.32, 3.49], [12.0, 4.9, 11.66], [7.01, 7.75, 3.82]], "Sb": [[1.41, 5.67, 9.82], [5.4, 13.23, 0.65], [2.22, 7.69, 14.48], [0.82, 12.76, 7.58], [2.99, 8.24, 3.53], [0.65, 1.23, 9.22], [7.4, 2.81, 6.44], [10.52, 1.42, 8.52], [4.37, 14.74, 5.66], [14.54, 12.83, 3.44], [8.1, 4.07, 11.87], [2.48, 11.28, 5.71], [3.6, 8.5, 10.3], [7.52, 13.53, 8.14], [5.9, 9.69, 7.22], [12.0, 0.15, 1.36], [1.64, 10.63, 10.77], [10.23, 11.35, 0.59]], "Se": [[4.33, 12.48, 7.11], [10.23, 6.42, 10.97], [7.87, 14.0, 0.45], [5.19, 2.52, 4.26], [12.31, 3.92, 2.63], [3.86, 5.55, 5.78], [13.47, 9.77, 4.63], [13.74, 13.13, 6.0], [1.59, 14.41, 0.09], [8.89, 3.5, 8.48], [1.6, 0.25, 6.92]], "Te": [[5.36, 12.81, 12.77], [10.73, 2.58, 11.78], [5.32, 9.84, 3.81], [12.14, 13.25, 9.18], [2.57, 0.12, 10.93], [0.38, 8.73, 12.45], [3.29, 8.7, 7.42], [6.71, 13.41, 4.25], [8.42, 9.53, 13.36], [4.55, 8.92, 13.41], [7.08, 4.05, 1.17], [10.97, 13.41, 13.49], [9.25, 3.15, 14.31], [7.38, 7.25, 6.61], [9.55, 5.26, 4.9], [12.51, 2.11, 6.46], [13.81, 1.11, 12.59], [14.78, 9.06, 8.33], [12.05, 10.0, 11.2], [13.61, 4.59, 9.6], [12.56, 9.73, 0.66], [2.99, 11.43, 13.25], [9.83, 6.4, 1.05], [11.24, 7.72, 7.44], [9.04, 10.91, 8.22], [14.65, 7.01, 2.02], [6.38, 6.4, 13.27], [9.94, 1.63, 2.88], [4.23, 6.29, 1.94], [9.34, 14.84, 6.43], [4.37, 0.98, 0.54], [2.39, 4.49, 12.14], [5.59, 1.23, 7.96], [11.25, 12.82, 2.86], [14.07, 0.69, 3.25], [1.05, 3.35, 0.56], [2.04, 3.49, 8.11], [9.17, 9.48, 3.93], [13.26, 5.64, 13.84], [5.4, 5.43, 9.49], [14.4, 12.91, 0.19], [5.97, 2.29, 12.36], [2.49, 13.22, 3.52], [13.53, 5.95, 6.01], [6.09, 9.79, 10.05], [1.95, 9.86, 1.41], [0.75, 4.26, 4.84], [8.39, 14.85, 10.5]]}}, "density": {"method": "The volume that VASP's r²SCAN+rVV10 gave after the learned potential's quench.", "known_error": "It was about 4% under the measured density in 32 chalcogenide glasses and films.", "g_per_cm3": 5.42}, "thermal_conductivity": {"method": "Calculated by the harmonic theory of Allen and Feldman, in r²SCAN+rVV10 without spin, by our plane-wave PAW DFT code. That relaxed the cell's atoms again at its volume, to 0.003 eV/Å, and found its force constants by perturbation theory, at 300 eV and Γ. They were interpolated to 4×4×4 wavevectors, with the long-ranged forces of the Born charges. A mode's diffusivity sums its couplings to the others by the heat flux, and we gave that sum's delta function a Gaussian's standard deviation of 0.29 meV, which is four spacings of the lower half of the modes. The modes have Bose–Einstein statistics, and the structure is frozen at every temperature. Anharmonicity, the long free paths of sound waves, any electrons' heat and a film's interfaces are left out.", "known_error": "It usually reads low, and it failed its check on changes. For about 35 chalcogenide glasses and films at room temperature, it gave a median of about 0.75 of the measured value, and 0.6 to 1.15 for eight in ten. Most bulk selenides read about 0.7, as did Ge₂Sb₂Te₅, the best-measured film, while one laboratory's films and two Te-rich glasses mostly read high. It followed the changes among bulk Ge–Ga–Se glasses, but among like tellurides it did worse than assuming none. Other temperatures are unchecked, and many such glasses soften or crystallise below 600 K.", "at_300_k_w_per_m_k": 0.142, "along_x_y_and_z_at_300_k_w_per_m_k": [0.15, 0.133, 0.142], "by_temperature_w_per_m_k": {"100 K": 0.132, "150 K": 0.138, "200 K": 0.14, "250 K": 0.141, "300 K": 0.142, "400 K": 0.142, "500 K": 0.142, "600 K": 0.143}}, "dielectric_response": {"method": "Perturbation theory in r²SCAN+rVV10 by our DFT code, on one shifted k-point, with the ions' part from the harmonic modes at Γ. One soft mode can dominate that part in a cell.", "known_error": "These weren't checked against measurements, and defect levels in a quenched cell's gap can inflate them. In 99 chalcogenide cells the electronic constant was a median 6% above that of a method in VASP, and the static one 9%. In this cell, the program warned that the k-points may be too few for this response.", "electronic_dielectric_constant": 15.1, "static_dielectric_constant": 31.6, "mean_born_charges_e": {"Ge": 2.16, "Sb": 2.91, "Se": -2.36, "Te": -1.59}}, "notes_on_the_results": {"remarks": ["3 of the 6 melts showed Bragg peaks at first, and ended amorphous only when cooled again, faster."]}, "run_times": ["r²SCAN+rVV10 relaxation, perturbation theory with a field and Allen–Feldman sums in our DFT code (100 atoms): 2,139 s on 16 vCPUs (AMD EPYC)."]}